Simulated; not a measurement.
{"formula": "MgO", "space_group": "Fm-3m", "property": "a dopant's or impurity's charge states, levels and formation energy", "of": {"defect": "Cl on O's site"}, "series": ["Guests on O's site in MgO (Fm-3m)", "Cl on O's site in different crystals"], "results": {"r²SCAN": {"method": {"name": "r²SCAN supercell at one k-point, searched from several starting structures in PBEsol, corrected for its size, and set against HSE06's band edges, with the energies of the states that are stable or nearly so from a larger supercell of 160 atoms", "program": "VASP 6.6.1 for the supercells and the alignment of the band edges, and our DFT code for the host's permittivities, gap in HSE06 and competing phases, with our own scripts for the search, the relaxations and the size correction", "known_error": "As it's run here, 16 levels of single donors were 0.12 eV from measured ones on average, or 39% of their mean depth. It gave no value for 4 more, which may be the harder ones. The tests of the method as it's run here weren't blind: the calculation, and our rules for which values count, were refined after results on those cases had been seen, though nothing was fitted to them. With earlier builds and no larger supercell, a blind test missed our pass mark on 20 donors, whose depths were 0.15 eV from measured ones on average (75% of the mean depth). Formation energies were checked only for 8 interstitial 3d metals in Si, and were 0.43 eV (16%) from measured ones on average, and mostly too low.", "formation_energies": "They are VASP's, all lowered by 0.13 eV, which is our DFT code's difference from it on single points at a charge of +1, each with its own elements. That is because VASP's PAW files here are lighter."}, "values": {"host_band_gap_in_HSE06_eV": 6.54, "stable_charges": [1, 0], "further_charges_may_be_stable": true, "transition_levels": [{"charges": "+1/0", "rests_on": "a hydrogen-like model with r²SCAN's band mass", "above_valence_band_eV": 6.49, "below_conduction_band_eV": 0.05, "kind": "shallow donor"}], "formation_energy_with_fermi_level_at_valence_band_top_eV": {"+1": -1.46, "0": 5.03}, "formation_energy_with_fermi_level_in_mid_gap_eV": 1.81, "growth_for_these_energies": {"favours_the_defect": "most", "chemical_potentials_from_elements_at_0_K_eV": {"Cl": -3.24, "O": -5.95}, "in_equilibrium_with": ["elemental Mg", "solid MgCl₂ from the Materials Project"]}}, "bader_charges": {"method": "Bader's partition of r²SCAN's density in our DFT code, on VASP's structures and spins, in units of e. They are usually much smaller than formal charges.", "by_the_cell's_charge": {"+1": {"guest": -0.95, "atom_that_it_replaces": -1.74, "nearest_neighbours": [{"element": "Mg", "count": 6, "mean_charge": 1.74, "in_the_perfect_crystal": 1.74}]}}}, "second_code": {"method": "Our DFT code repeated the stable states in r²SCAN as single points on VASP's structures and spins, with its own PAW files and its own energies of the elements. It then searched each for a lower electronic state, with the spin free and the atoms held. The structures, the band edges, any change in a larger supercell and any hydrogen-like estimate are taken from the first calculation, so those aren't checked.", "formation_energy_from_the_elements_in_mid_gap": {"VASP_eV": 4.64, "dft_eV": 4.51, "difference_as_percent": -2.8}, "search_by_charge": {"+1": "It found no state more than 0.05 eV lower."}}}, "HSE06": {"method": {"name": "HSE06 supercell at one k-point, with the atoms relaxed from where r²SCAN left them after a search in PBEsol, and corrected for its size, with r²SCAN's changes of energy in a larger supercell of 160 atoms", "program": "Our DFT code, after the semilocal runs in VASP 6.6.1, with our own scripts for the search, the relaxations and the size correction", "known_error": "As it's run here, 19 levels of single donors were 0.10 eV from measured ones on average, or 32% of their mean depth. It gave no value for 1 more, which may be the harder ones. The tests of the method as it's run here weren't blind: the calculation, and our rules for which values count, were refined after results on those cases had been seen, though nothing was fitted to them. With an earlier build of VASP, no larger supercell and the atoms held, a blind test missed our pass mark on 20 donors, whose depths were 0.13 eV from measured ones on average (59% of the mean depth)."}, "values": {"host_band_gap_eV": 6.54, "stable_charges": [1, 0], "further_charges_may_be_stable": true, "transition_levels": [{"charges": "+1/0", "rests_on": "a hydrogen-like model with r²SCAN's band mass", "above_valence_band_eV": 6.49, "below_conduction_band_eV": 0.05, "kind": "shallow donor"}]}}, "DD-RSH-CAM": {"method": {"name": "DD-RSH-CAM supercell at one k-point, with the atoms relaxed from where r²SCAN left them after a search in PBEsol, and corrected for its size, with r²SCAN's changes of energy in a larger supercell of 160 atoms", "program": "Our DFT code, after the semilocal runs in VASP 6.6.1, with our own scripts for the search, the relaxations and the size correction", "known_error": "As it's run here, 20 levels of single donors were 0.15 eV from measured ones on average, or 50% of their mean depth, and mostly too deep. The tests of the method as it's run here weren't blind: the calculation, and our rules for which values count, were refined after results on those cases had been seen, though nothing was fitted to them. With an earlier build of VASP, no larger supercell and the atoms held, a blind test missed our pass mark on 17 donors, whose depths were 0.19 eV from measured ones on average (79% of the mean depth)."}, "values": {"host_band_gap_eV": 8.53, "stable_charges": [1, 0], "further_charges_may_be_stable": true, "transition_levels": [{"charges": "+1/0", "rests_on": "a hydrogen-like model with r²SCAN's band mass", "above_valence_band_eV": 8.47, "below_conduction_band_eV": 0.05, "kind": "shallow donor"}]}}}, "agreement": "The functionals r²SCAN, HSE06 and DD-RSH-CAM agree that this defect can turn positive (a donor level), and that it is stable at a charge of +1 and 0. A level counts here however deep it is, and needn't dope the crystal. Further charges may be stable in each. The one level that can be compared is (+1/0): r²SCAN, HSE06 and DD-RSH-CAM make it shallow by the same hydrogen-like model, and differ by under 1% of the gap. These results aren't independent: the hybrids start from r²SCAN's structures and spins, or from each other's, and try no other charge, and r²SCAN takes HSE06's band edges.", "formation_energy_from_the_elements_in_mid_gap": {"about": "The guest comes from its element at 0 K, and any atom that it replaces returns to its own, so no compound limits their chemical potentials. The Fermi level is in the middle of HSE06's gap, and each method has its own lowest charge there. The elements have r²SCAN's structures and magnetic orders in each method, but for weak moments and moves worth under 0.05 eV, and any change that r²SCAN found in a larger supercell is added in each. Unless it's noted otherwise, the r²SCAN and rev-vdW-DF2 values are VASP's, shifted by our DFT code's difference from it on single points in r²SCAN. The HSE06 value comes from the same code and supercells as its levels, with no dispersion forces. The rev-vdW-DF2 value comes from single points in VASP on r²SCAN's structures and spins, at each charge within 0.5 eV of the lowest in r²SCAN. HSE06's and rev-vdW-DF2's formation energies haven't been checked against measurements.", "r²SCAN": {"program": "VASP, shifted towards our DFT code", "charge": 1, "energy_eV": 4.51}, "HSE06": {"program": "our DFT code", "charge": 1, "energy_eV": 4.5, "by_charge_with_fermi_level_at_valence_band_top_eV": {"+1": 1.23}}, "rev-vdW-DF2": {"program": "VASP, shifted towards our DFT code", "charge": 1, "energy_eV": 4.56}, "agreement": {"on_the_sign": "they agree", "spread_eV": 0.06, "spread_as_percent_of_the_mean_size": 1}}, "explaining_quantities": {"about": "These are for the first supercell, and the charges that came out stable, except those whose energy is only an estimate. Each functional relaxes from the last one's structure, and stops once it's predicted to gain under 8 meV more (16 in r²SCAN, after its first step), so distances may be a few hundredths of an Å off its own minimum, or still the last one's. One k-point can split bonds that should be equal, by as much as 6% for a soft centre in a narrow gap, and so a splitting of that size doesn't show a real distortion. A guest's move off its site may be false too. Orbitals are Kohn–Sham ones at the supercell's one k-point, which misses the band edges, and count from that functional's own valence-band top with no correction for the cell's charge, so they aren't transition levels. The nearest atoms needn't all be bonded.", "host_band_edges_on_r²SCAN's_structure_with_the_mean_potentials_aligned": {"r²SCAN": {"valence_band_top_eV": 0.0, "conduction_band_bottom_eV": 5.66}, "HSE06": {"valence_band_top_eV": -0.84, "conduction_band_bottom_eV": 5.7}}, "host_static_permittivity_in_r²SCAN_principal_values": [9.8, 9.8, 9.8], "r²SCAN": {"moments_and_shares": "within VASP's atomic spheres", "nearest_atoms_of_the_replaced_atom_Å": {"Mg": [2.1, 2.1, 2.1, 2.1, 2.1, 2.1]}, "by_charge": {"+1": {"no_atom_moved_in_this_functional": true, "nearest_atoms_Å": {"Mg": [2.31, 2.31, 2.31, 2.31, 2.32, 2.32]}, "guest_off_its_site_Å": 0.0, "largest_move_of_a_host_atom_Å": 0.22, "the_cell's_moment_μB": 0, "highest_filled_orbital": {"eV": -0.19, "percent_on_the_guest": 1}, "lowest_empty_orbital": {"eV": 6.35, "percent_on_the_guest": 1}}}}, "HSE06": {"moments_and_shares": "Hirshfeld's and Voronoi's, in our DFT code", "nearest_atoms_of_the_replaced_atom_Å": {"Mg": [2.1, 2.1, 2.1, 2.1, 2.1, 2.1]}, "by_charge": {"+1": {"no_atom_moved_in_this_functional": true, "nearest_atoms_Å": {"Mg": [2.31, 2.31, 2.31, 2.31, 2.32, 2.32]}, "guest_off_its_site_Å": 0.0, "largest_move_of_a_host_atom_Å": 0.22, "the_cell's_moment_μB": 0, "highest_filled_orbital": {"eV": -0.19, "percent_on_the_guest": 1}, "lowest_empty_orbital": {"eV": 7.26, "percent_on_the_guest": 1}}}}, "DD-RSH-CAM": {"moments_and_shares": "Hirshfeld's and Voronoi's, in our DFT code", "nearest_atoms_of_the_replaced_atom_Å": {"Mg": [2.1, 2.1, 2.1, 2.1, 2.1, 2.1]}, "by_charge": {"+1": {"nearest_atoms_Å": {"Mg": [2.32, 2.33, 2.33, 2.33, 2.33, 2.33]}, "guest_off_its_site_Å": 0.0, "largest_move_of_a_host_atom_Å": 0.23, "the_cell's_moment_μB": 0, "highest_filled_orbital": {"eV": -0.18, "percent_on_the_guest": 1}, "lowest_empty_orbital": {"eV": 9.31, "percent_on_the_guest": 1}}}}}, "structure": {"host": {"relaxed_in": "r²SCAN", "relaxed_by": "our DFT code", "cell": {"a": 4.204}, "sites": [["Mg", "4a", 0, 0, 0], ["O", "4b", 0.5, 0.5, 0.5]], "starting_structure": "a measured one from the Crystallography Open Database"}, "defect_in_r²SCAN": {"supercell_vectors_Å": [[-6.306, 4.204, 6.306], [-6.306, -6.306, 4.204], [6.306, 4.204, 6.306]], "the_16_nearest_atoms_from_the_guest_by_charge_Å": {"+1": [["Mg", 0.0, 2.31, 0.0], ["Mg", 0.0, 0.0, 2.31], ["Mg", 0.0, -0.01, -2.31], ["Mg", 0.0, -2.31, 0.0], ["Mg", -2.32, 0.0, 0.0], ["Mg", 2.32, 0.0, 0.0], ["O", 0.0, 2.1, -2.1], ["O", 0.0, 2.1, 2.1], ["O", 0.0, -2.1, -2.1], ["O", 0.0, -2.1, 2.1], ["O", 2.11, 2.1, 0.0], ["O", -2.11, 0.0, -2.1], ["O", -2.11, 2.1, 0.0], ["O", 2.11, 0.0, -2.11], ["O", -2.11, 0.0, 2.11], ["O", 2.11, -2.11, 0.0]]}}}, "notes": {"on all the methods": ["Charges from +1 to −1 were calculated, in a supercell of 78 atoms whose images lie 9.9 Å apart. There, at one mean-value k-point, away from Γ, VASP relaxed 13 defect structures with PBEsol, and then, with r²SCAN, the best at each charge that the defect held. A relaxation stops, often at its first step in the second functional, once it is predicted to gain under 4 meV more in the first or 8 meV in the second (16 after its first step), and that gain is counted. One that runs out of steps may have up to 50 meV left. The size correction (after Kumagai and Oba) uses a static permittivity of 9.8. Of the structures in PBEsol, 4 began from random distortions, at a charge of +1. Where PBEsol left other forms near the best there, the lowest few were relaxed in r²SCAN too. That stage found no clearly lower state that is counted.", "At a charge of −1 the extra electrons spread widely from each of the search's usual starting structures that settled in PBEsol, whose conduction band lies too low. So three distorted starting structures were relaxed again at a k-point where that band lies 1.20 eV higher. None gave a settled structure with those electrons localised in the gap. A DX centre isn't ruled out.", "Only the nearest neighbours are listed, so longer bonds may be left out.", "Every value leaves out spin–orbit coupling, which in r²SCAN hardly changes the host's gap.", "The host was relaxed with its symmetry kept. On a coarser k-mesh that both codes took, VASP's gap with the supercell's PAW files differs from our DFT code's in HSE06 by −0.033 eV (−0.5%), and in DD-RSH-CAM by −0.105 eV (−1.2%). The conduction-band bottom is set by our DFT code's gap, so depths below it from VASP's cells would change by as much against VASP's own.", "DD-RSH-CAM's share of exact exchange comes from the electronic permittivity in r²SCAN, and wasn't made self-consistent. Fitted to the screening in the random-phase approximation on r²SCAN's bands, its inverse range is 1.47 Å⁻¹.", "The search can still miss a lower structure. In 91 settled defects of a random sample, twelve further random starting structures at each charge that they held lowered the least energy at some Fermi level by over 0.1 eV in 11, in r²SCAN's first supercell. The median of those falls was 0.4 eV (17% of the gap), and the largest 1.9 eV. Counting unstable charges too, 27 of 424 states fell by over 0.1 eV. This record's values include no such further random structures.", "To scale any error here, 0.1 eV is 1.5% of this crystal's gap in HSE06. The tests and other runs of ours that the methods' notes cite mostly used earlier builds of the programs."], "on r²SCAN": ["Aligned by the mean electrostatic potential, HSE06's valence-band top lies 0.84 eV below r²SCAN's, and its conduction-band bottom 0.04 eV above r²SCAN's, whose gap is 5.66 eV with the supercell's settings. Unless it is said below, a deep level stays put while those edges move, so its depth changes by that edge's shift.", "With r²SCAN, VASP also relaxed the states that are stable or nearly so in a larger supercell, of 160 atoms whose images lie 12.6 Å apart, and corrected them likewise. That changed their energies by −0.02 eV at +1. The results include those changes, while the structures are the first cell's. Any other charge takes the change of the nearest one that was repeated. Counting from the valence-band top, the first cell alone gave (+1/0) shallow, about 0.052 eV from the conduction-band bottom by a hydrogen-like model.", "The level (+1/0) is shallow: no deeper state of its electron was found by a search that began in PBEsol, and a hydrogen-like model with a calculated band mass of 0.37 free-electron masses binds it by roughly 0.052 eV.", "At a charge of +1, it has 6 Mg at 2.32 Å, where O had 6 Mg at 2.10 Å.", "Cl₂ and O₂ are taken as no richer than at 1000 K and 1 bar, and all else is at 0 K. With the Fermi level less than 1.46 eV above the valence-band top its energy is below zero, so it would form until it had pushed the Fermi level back.", "HSE06 often makes so wide a gap too narrow, by a few tenths of an eV or, in the widest, by over 2 eV, so levels may lie further from one edge or both than is given, and one just inside the true gap may be missed. The edges' error also passes into the formation energies of charged states, and of those with a shallow or localised carrier.", "The chemical potentials rest on energies at 0 K in r²SCAN, by our DFT code, of the elements, the host and any competing phases, each relaxed within its symmetry and searched for lower magnetic states in small cells. Those phases were picked from lists of known and predicted crystals by earlier calculations and learned potentials' estimates, so one may have been missed. Unmeasured cells that seem to be only the host with a little of the guest weren't counted."], "on HSE06": ["Our DFT code then relaxed the perfect cell and two of the defect's structures in HSE06, on the same lattice. The perfect cell's atoms hardly moved. The valence-band top is the perfect cell's highest level, moved by HSE06's step from its k-point to the true top, and the gap of 6.5 eV is HSE06's by our DFT code.", "At each structure's end our DFT code searched for a lower electronic state, with the net spin free. The atoms were held in that search, so it can miss a state that is lower only once they have moved. For the states that count it found none more than 0.03 eV lower.", "With r²SCAN, VASP also relaxed the states that are stable or nearly so in a larger supercell, of 160 atoms whose images lie 12.6 Å apart, and corrected them likewise. That changed their energies by −0.02 eV at +1. HSE06 wasn't run in that cell, and its energies at those charges are given the same changes. Any other charge takes the change of the nearest one that was repeated.", "As the Fermi level rises through the gap, the defect's charge goes from +1 to 0. (+1/0) is shallow: no deeper state of its electron was found, and a hydrogen-like model with a calculated band mass of 0.37 free-electron masses binds it by roughly 0.052 eV. No negative state was found to be stable in the gap.", "Counting from the valence-band top, the study from r²SCAN's energies, in the same gap, has (+1/0) shallow, about 0.052 eV from the conduction-band bottom by a hydrogen-like model.", "At a charge of +1, it has 6 Mg at 2.32 Å, where O had 6 Mg at 2.10 Å.", "In HSE06 some of the charge is in a band at a charge of 0, so that state is left out.", "The defect's own relaxation in HSE06 gained 0.00 eV at +1.", "These further numbers aren't settled. A state at a charge of 0 isn't counted, since some of the charge is in a band. If it is counted, then by HSE06's own states, at +1 and 0, (+1/0) lies 0.38 eV inside the conduction band. The energy of so spread an electron depends on the cell. At its one k-point, the perfect crystal's lowest empty level lies 0.71 eV above the conduction-band bottom, and the electron gains up to 0.18 eV by exchange with itself.", "A shallow level's depth isn't the hybrid's own, since the model takes the mass and permittivity that the study in r²SCAN used. HSE06 often makes so wide a gap too narrow, by a few tenths of an eV or, in the widest, by over 2 eV, so levels may lie further from one edge or both than is given, and one just inside the true gap may be missed."], "on DD-RSH-CAM": ["Our DFT code then relaxed the perfect cell and two of the defect's structures in DD-RSH-CAM, on the same lattice. The perfect cell's atoms hardly moved. The valence-band top is the perfect cell's highest level, moved by DD-RSH-CAM's step from its k-point to the true top, and the gap of 8.5 eV is DD-RSH-CAM's by our DFT code. DD-RSH-CAM's share of exact exchange falls from 100% at short range to 33% at long range, which is the inverse of the crystal's electronic permittivity, and is half way between at 0.3 Å.", "At each structure's end our DFT code searched for a lower electronic state, with the net spin free. The atoms were held in that search, so it can miss a state that is lower only once they have moved. For the states that count it found none more than 0.03 eV lower.", "With r²SCAN, VASP also relaxed the states that are stable or nearly so in a larger supercell, of 160 atoms whose images lie 12.6 Å apart, and corrected them likewise. That changed their energies by −0.02 eV at +1. DD-RSH-CAM wasn't run in that cell, and its energies at those charges are given the same changes. Any other charge takes the change of the nearest one that was repeated.", "As the Fermi level rises through the gap, the defect's charge goes from +1 to 0. (+1/0) is shallow: no deeper state of its electron was found, and a hydrogen-like model with a calculated band mass of 0.37 free-electron masses binds it by roughly 0.052 eV. No negative state was found to be stable in the gap.", "Counting from the valence-band top, the study from r²SCAN's energies, in HSE06's gap of 6.5 eV, has (+1/0) shallow, about 0.052 eV from the conduction-band bottom by a hydrogen-like model.", "At a charge of +1, it has 6 Mg at 2.33 Å, where O had 6 Mg at 2.10 Å.", "In DD-RSH-CAM some of the charge is in a band at a charge of 0, so that state is left out.", "The defect's own relaxation in DD-RSH-CAM gained 0.01 eV at +1.", "These further numbers aren't settled. A state at a charge of 0 isn't counted, since some of the charge is in a band. If it is counted, then by DD-RSH-CAM's own states, at +1 and 0, (+1/0) lies 0.05 eV below the conduction-band bottom. The energy of so spread an electron depends on the cell. At its one k-point, the perfect crystal's lowest empty level lies 0.76 eV above the conduction-band bottom, and the electron gains up to 0.66 eV by exchange with itself.", "A shallow level's depth isn't the hybrid's own, since the model takes the mass and permittivity that the study in r²SCAN used. In our tests on oxides of Zn, Cd or main-group metals, DD-RSH-CAM's gap was usually wider than the measured one, in nine of them by 0.7 eV on average. So this gap may be too wide, and levels may lie nearer one edge or both than is given."]}, "run_times": ["HSE06 single point, with a search for lower states, in our DFT code (78 atoms): 170 s on 8 vCPUs (AMD EPYC).", "HSE06 relaxation, with a search for lower states, in our DFT code (78 atoms): 87 s on 8 vCPUs (AMD EPYC).", "HSE06 band edges of the host in our DFT code (2 atoms): 5 s on 16 vCPUs (AMD EPYC).", "HSE06 relaxation, with a search for lower states, in our DFT code, 2 runs (78 atoms): 12 to 15 s each on one H200.", "DD-RSH-CAM single point, with a search for lower states, in our DFT code (78 atoms): 275 s on 8 vCPUs (AMD EPYC).", "DD-RSH-CAM relaxation, with a search for lower states, in our DFT code (78 atoms): 150 s on 8 vCPUs (AMD EPYC).", "DD-RSH-CAM band edges of the host in our DFT code (2 atoms): 6 s on 16 vCPUs (AMD EPYC).", "DD-RSH-CAM relaxation, with a search for lower states, in our DFT code, 2 runs (78 atoms): 19 to 23 s each on one H200.", "HSE06 single point of a reference in our DFT code, 2 runs (2 atoms): 6 to 10 s each on 8 vCPUs (AMD EPYC).", "r²SCAN single point, with a search for lower states, in our DFT code, 2 runs (78 atoms): 28 to 38 s each on 8 vCPUs (AMD EPYC).", "r²SCAN single point of a reference in our DFT code, 2 runs (2 atoms): 4 to 9 s each on 8 vCPUs (AMD EPYC)."]}